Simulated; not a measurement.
{"formula": "Rb2Pu2VSe6", "space_group": "C2/m", "property": "relaxed structure and formation energy", "method": {"name": "r²SCAN+rVV10", "program": "dft", "known_error": "On compounds of Pa to Cm in our tests, with or without rVV10, it missed over 50 measured formation enthalpies by 0.07 to 0.08 eV per atom and 147 volumes by 2.2% on average."}, "notes": ["A learned potential took the relaxation's first steps, and DFT finished it. No distortion of lower symmetry was looked for, except any that an order of spins or orbitals brings, so the crystal may be unstable against one.", "The values with spin–orbit coupling rest on a further run, with no atom moved and the spins started along c. All the others leave it out. With Pa to Cm we haven't tested the coupling's effect on the formation energy against measurement, and it can differ much between functionals and between programs.", "The hull is built from a list of measured and predicted phases of these elements, in the same method. Most of those were relaxed by a learned potential and then loosely by DFT, which in a few left the potential's cell as it was.", "In our tests the cohesive energies of 22 transition metals missed by 0.4 eV per atom on average, and a compound carries its elements' errors in proportion.", "In our tests the cohesive energies of Th to Cm missed by up to 1 eV per atom.", "The density takes Pu's mass number as 244.", "A label such as Se1 counts that element's sites, in the structure's order.", "Our list of phases has no other structure of this formula, so none was compared.", "A partly filled 5f shell has several states in r²SCAN, and a calculation can end in one that is up to 0.1 eV per atom above the lowest, with another gap and another ranking of the magnetic orders.", "The moments on plutonium are the spins alone, without the orbital moment, which opposes the spin and is usually as large or larger. The real moments on plutonium, and their order, may be quite different, or they may vanish. With five 5f electrons plutonium's real moment is about 1 μB at most, and with six it is zero, so a larger spin here doesn't mean a larger real moment.", "Plutonium has no stable isotope, so this crystal is radioactive.", "Its two gaps alone don't show whether spin–orbit coupling has inverted the bands.", "r²SCAN+rVV10 can choose the wrong magnetic order, or give one to a crystal that really has none."], "caution": "Some of these results are doubtful; see the notes after them.", "structure": {"cell": {"a": 7.097, "b": 11.845, "c": 8.381, "beta": 105.99}, "sites": [["Rb", "4g", 0, 0.1736, 0], ["Pu", "4h", 0, 0.3331, 0.5], ["V", "2c", 0, 0, 0.5], ["Se", "4i", 0.2431, 0, 0.3104], ["Se", "8j", 0.223, 0.156, 0.6886]], "relaxed_in": "r²SCAN+rVV10", "before_relaxation": {"source": "a calculated one from the Alexandria database", "space_group": "C2/m", "cell": {"a": 7.022, "b": 12.021, "c": 8.539, "beta": 106.51}, "sites": [["Rb", "4g", 0, 0.1715, 0], ["Pu", "4h", 0, 0.3329, 0.5], ["V", "2c", 0, 0, 0.5], ["Se", "4i", 0.2443, 0, 0.3155], ["Se", "8j", 0.2208, 0.1543, 0.6862]]}}, "values": {"formation_energy_eV_per_atom": -1.512, "energy_above_hull_meV_per_atom": 56, "cohesive_energy_eV_per_atom": 4.26, "band_gap_eV": 0.07, "gap_is_direct": false, "least_direct_gap_eV": 0.1, "density_g_per_cm3": 5.81, "volume_Å3_per_atom": 30.78, "magnetic_order": "ferromagnetic", "kind_of_order_is_decided_in_this_method": false, "net_moment_μB_per_formula_unit": 11.0, "formation_energy_with_spin_orbit_eV_per_atom": -1.518, "band_gap_with_spin_orbit_eV": 0.12, "dimensions_of_bonding": 3, "is_polar": false, "nearest_neighbours_Å": {"V–Se": 2.65, "Pu–Se": 2.83, "Rb–Se": 3.39}, "neighbours": {"Rb": "6 Se (2 at 3.39, 2 at 3.41 and 2 at 3.45 Å)", "Pu": "6 Se (2 at 2.83, 2 at 2.84 and 2 at 2.86 Å) [PuSe₆ octahedron, angles 81 to 95°]", "V": "6 Se at 2.65 Å [VSe₆ octahedron]", "Se1": "1 V at 2.65 Å, 2 Pu at 2.86 Å and 2 Rb at 3.39 Å", "Se2": "1 V at 2.65 Å, 2 Pu at 2.83 and 2.84 Å and 2 Rb at 3.41 and 3.45 Å"}, "shortest_distances_of_other_pairs_Å": {"Pu–V": 3.95, "Pu–Pu": 3.95, "Rb–Rb": 3.98}, "lowest_mixture_of_other_formulas": [{"formula": "RbPuSe2", "space_group": "R-3m", "share_of_atoms": 0.545, "formation_energy_eV_per_atom": -1.82, "structure_is_by_analogy": true}, {"formula": "V5Se8", "space_group": "C2/m", "share_of_atoms": 0.197, "formation_energy_eV_per_atom": -0.987, "structure_is_from": "the Materials Project"}, {"formula": "PuSe2", "space_group": "P2_1/c", "share_of_atoms": 0.136, "formation_energy_eV_per_atom": -1.658, "structure_is_by_analogy": true}, {"formula": "Rb3VSe4", "space_group": "Pnma", "share_of_atoms": 0.121, "formation_energy_eV_per_atom": -1.274, "structure_is_from": "Alexandria"}], "energy_above_that_mixture_meV_per_atom": 56}, "notes_on_the_results": {"notes": ["Through its 6 Se, Pu shares edges with 3 Pu and 3 V. Through its 6 Se, V shares edges with 6 Pu. That count leaves out Rb.", "The formation energy is relative to bcc Rb, distorted δ-Pu (not its usual form, antiferromagnetic in r²SCAN+rVV10, unlike the real metal), bcc V and trigonal Se.", "The magnetic order is undecided, since the lowest states are too close to rank with confidence.", "The band gap is indirect, from the zone-boundary point k = (0, 0, 0.5) to the zone-boundary point k = (0, 1, 0.5). Both edges of the gap belong to the majority spin. The least direct gap within one spin lies at a point near k = (0, 0.4, 0.48). r²SCAN puts the filled 5f levels of plutonium too high and the empty ones too low, so the real gap may be much wider than r²SCAN's. Here k is in the reciprocal axes of the conventional cell."]}, "run_times": {"relaxation_and_ground_state": ["The learned potential PET-OMat, first guess at the structure, which DFT may not use (11 atoms): 9 s on 4 vCPUs (Intel Xeon).", "r²SCAN+rVV10 single point (11 atoms, 30 k-points, spin-polarised): 3.7 min on 4 vCPUs (Intel Xeon).", "r²SCAN+rVV10 single point, 20 runs (spin-polarised): from 55 s (11 atoms, 180 k-points, light settings) to 21 min (22 atoms, 90 k-points, light settings) on 16 vCPUs (Intel Xeon), summing to 1.9 h.", "r²SCAN+rVV10 single point (22 atoms, 96 k-points, spin-polarised, light settings): 2.0 min on 32 vCPUs (Intel Xeon).", "r²SCAN+rVV10 relaxation (11 atoms, 135 k-points, spin-polarised, 8 steps): 8.8 min on 16 vCPUs (Intel Xeon).", "r²SCAN+rVV10 single point with band energies, 3 runs (11 atoms, spin-polarised): from 82 s (100 k-points, bands at 16 k-points) to 4.4 min (294 k-points, bands at 219 k-points) on 16 vCPUs (Intel Xeon), summing to 8.8 min.", "r²SCAN+rVV10+SOC single point with band energies, 2 runs (11 atoms, 100 k-points): 40 min (bands at 16 k-points) and 52 min (with a search for the band edges over many further k-points) on 16 vCPUs (Intel Xeon).", "Together these used 61 vCPU-hours."]}}